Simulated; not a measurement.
{"formula": "Bi4Ru6O19", "space_group": "P1", "property": "Mössbauer parameters", "of": {"nucleus": "99Ru"}, "method": {"name": "r²SCAN", "program": "dft", "known_error": "In our tests its isomer shifts missed 11 measured ones by 0.06 mm/s on average, of a range of 1.9."}, "notes": ["The parameters are for atoms at rest. Velocities are for the γ ray of 89.4 keV. The coupling is eQVzz, for the excited level's tabulated quadrupole moment Q of +231 mb (Stone, IAEA, INDC(NDS)-0833, 2021). A site's number counts its element's sites in the structure's order.", "The hyperfine field rests on the calculated magnetic order, leaves out its orbital and dipolar parts, which can be as large, and isn't given as a value. In our tests on two oxides, with parallel spins, it was 0.9 and 2.9 times the measured one.", "The isomer shift is against Ru metal, from the density at the nucleus by a straight line that is fitted to the measured shifts of 11 sites. Four of those are complex ions, which we calculated in salts of our own choice. We haven't compared this nucleus's calculated couplings with measured ones.", "Spin–orbit coupling is left out, which can move the gradients at and beside Bi. In our tests it moved some heavy elements' by next to nothing, and Bi's in Bi₂Se₃ by over half.", "The gradients are those of the magnetic state, whose order, uneven filling of the orbitals or slight distortion can give a site a gradient or an asymmetry that the structure's symmetry forbids.", "The gradient at Ru depends on how its open d shell is filled, which spin–orbit coupling, left out here, can change. In our tests on four salts of Fe with nearly degenerate d orbitals, the splittings were mostly 1.6 to 3 times too large.", "Where the asymmetry is near 1, the signs and Vzz's axis say little.", "The remaining notes are on the crystal's structure and ground state.", "The magnetic orders were compared without spin–orbit coupling, which is strong on Ru, and can change which is lowest.", "r²SCAN can choose the wrong magnetic order, or give one to a crystal that really has none."], "caution": "Some of these results are doubtful; see the notes after them.", "structure": {"cell": {"a": 7.716, "b": 7.771, "c": 7.792, "alpha": 109.41, "beta": 109.27, "gamma": 109.14}, "sites": [["Bi", "1a", 0, 0, 0], ["Bi", "1a", 0.0005, 0.2897, 0.6867], ["Bi", "1a", 0.2981, 0.5948, 0.2796], ["Bi", "1a", 0.6106, 0.3103, 0.0102], ["Ru", "1a", 0.1181, 0.9284, 0.4788], ["Ru", "1a", 0.3461, 0.7977, 0.8414], ["Ru", "1a", 0.4798, 0.4294, 0.6225], ["Ru", "1a", 0.4884, 0.1555, 0.3514], ["Ru", "1a", 0.6239, 0.7993, 0.1186], ["Ru", "1a", 0.8455, 0.6615, 0.4906], ["O", "1a", 0.0349, 0.2995, 0.9879], ["O", "1a", 0.0466, 0.6735, 0.726], ["O", "1a", 0.2573, 0.9186, 0.3099], ["O", "1a", 0.2824, 0.236, 0.6694], ["O", "1a", 0.3026, 0.2896, 0.309], ["O", "1a", 0.3101, 0.561, 0.6169], ["O", "1a", 0.311, 0.6295, 0.9872], ["O", "1a", 0.3486, 0.9335, 0.683], ["O", "1a", 0.3551, 0.0467, 0.0436], ["O", "1a", 0.5961, 0.6017, 0.2374], ["O", "1a", 0.6351, 0.0012, 0.3592], ["O", "1a", 0.645, 0.5848, 0.9229], ["O", "1a", 0.6553, 0.2936, 0.655], ["O", "1a", 0.6623, 0.9734, 0.9835], ["O", "1a", 0.6797, 0.6584, 0.6198], ["O", "1a", 0.7138, 0.3573, 0.3437], ["O", "1a", 0.9274, 0.9627, 0.2717], ["O", "1a", 0.9758, 0.618, 0.3089], ["O", "1a", 0.9781, 0.9736, 0.6535]], "relaxed_in": "r²SCAN", "starting_structure": "a calculated one from the Alexandria database"}, "values": {"sites": {"Ru1": {"isomer_shift_mm_per_s": -0.13, "quadrupole_coupling_mm_per_s": 1.25, "Vzz_1e21_V_per_m2": 16.2, "asymmetry": 0.76, "Vzz_axis": "at 89° to its shortest bond (to O)", "contact_hyperfine_field_T": null}, "Ru2": {"isomer_shift_mm_per_s": -0.03, "quadrupole_coupling_mm_per_s": 0.58, "Vzz_1e21_V_per_m2": 7.48, "asymmetry": 0.99, "contact_hyperfine_field_T": null}, "Ru3": {"isomer_shift_mm_per_s": -0.08, "quadrupole_coupling_mm_per_s": 1.14, "Vzz_1e21_V_per_m2": 14.7, "asymmetry": 0.53, "Vzz_axis": "at 33° to its shortest bond (to O)", "contact_hyperfine_field_T": null}, "Ru4": {"isomer_shift_mm_per_s": -0.02, "quadrupole_coupling_mm_per_s": -0.54, "Vzz_1e21_V_per_m2": -6.93, "asymmetry": 0.58, "Vzz_axis": "towards a neighbouring O", "contact_hyperfine_field_T": null}, "Ru5": {"isomer_shift_mm_per_s": -0.14, "quadrupole_coupling_mm_per_s": 1.16, "Vzz_1e21_V_per_m2": 15.0, "asymmetry": 0.85, "Vzz_axis": "at 38° to its shortest bond (to O)", "contact_hyperfine_field_T": null}, "Ru6": {"isomer_shift_mm_per_s": -0.05, "quadrupole_coupling_mm_per_s": -0.64, "Vzz_1e21_V_per_m2": -8.29, "asymmetry": 0.71, "Vzz_axis": "towards a neighbouring O", "contact_hyperfine_field_T": null}}, "mean_isomer_shift_mm_per_s": -0.08}, "ground_state": {"method": "r²SCAN", "program": "dft", "energy_above_hull_meV_per_atom": 77, "magnetic_order": "antiferromagnetic"}, "notes_on_the_results": {"notes": ["At Ru1 the calculation gives a contact hyperfine field of size 14.5 T.", "At Ru2 the asymmetry is so near 1 that the quadrupole coupling and Vzz have no sign.", "At Ru2 the calculation gives a contact hyperfine field of size 21.9 T.", "At Ru3 the calculation gives a contact hyperfine field of size 15.8 T.", "At Ru4 the calculation gives a contact hyperfine field of size 26.2 T.", "At Ru5 the calculation gives a contact hyperfine field of size 14.0 T.", "At Ru6 the calculation gives a contact hyperfine field of size 21.3 T.", "By Löwdin's projections, Ru1's d orbitals hold 6.25 electrons, and dxy + dx²−y² − (dxz + dyz)/2 − dz² is +0.49, with z along the axis of Vzz; Ru3's d orbitals hold 6.22 electrons, and dxy + dx²−y² − (dxz + dyz)/2 − dz² is +0.48, with z along the axis of Vzz; Ru5's d orbitals hold 6.26 electrons, and dxy + dx²−y² − (dxz + dyz)/2 − dz² is +0.50, with z along the axis of Vzz. These counts move charge from anions to cations, so they compare only between sites with like neighbours, and to about 0.03 electron. A positive imbalance makes Vzz more positive, but uneven p orbitals, which aren't counted, often outweigh it.", "The remaining notes are on the crystal's structure and ground state.", "The crystal's relaxation began in space group I23 with 29 atoms in the primitive cell, and didn't keep that symmetry.", "Against the structure on which the magnetic orders were first compared, the lowest one's relaxation strains the crystal by up to 1.4% and shifts atoms by up to 0.60 Å.", "The ground state's band edges weren't searched for again with spin–orbit coupling, so its gap with that may be too wide.", "Without a U, the gap in r²SCAN of a compound with moments on an open d shell can be several times too narrow."]}, "run_times": {"this_property": ["r²SCAN single point with electric field gradients (58 atoms, 128 k-points, spin-polarised): 44 min on 16 vCPUs (AMD EPYC).", "r²SCAN single point (58 atoms, 128 k-points, spin-polarised): 31 min on 16 vCPUs (AMD EPYC).", "Together these used 20 vCPU-hours."]}}